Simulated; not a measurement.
{"formula": "SrCa2Zn2", "space_group": "Cmmm", "property": "relaxed structure and formation energy", "method": {"name": "r²SCAN", "program": "dft", "known_error": "On alloys and other crystals with few anions or none in our tests, it missed measured formation enthalpies by 0.05 eV per atom and volumes by 1.5% on average. Its competing phases and elements may have used one too. Put on one zero, their energies agreed within 0.13 meV per atom in nine of ten, but about one magnetic run in fifty ended in another state."}, "notes": ["A learned potential took the relaxation's first steps, and DFT finished it. No distortion of lower symmetry was looked for, except any that an order of spins or orbitals brings, so the crystal may be unstable against one.", "The hull is built from a list of measured and predicted phases of these elements, in the same method. Most of those were relaxed by a learned potential and then loosely by DFT, which in a few left the potential's cell as it was.", "The states at the Fermi level are averaged over about 0.1 eV.", "The formation energy is relative to fcc Sr (ferromagnetic in r²SCAN, unlike the real metal; the moments lower that metal by about 8 meV per Sr atom), fcc Ca and hcp Zn.", "Our list of phases has no other structure of this formula, so none was compared."], "values": {"formation_energy_eV_per_atom": -0.191, "energy_above_hull_meV_per_atom": 11, "cohesive_energy_eV_per_atom": 1.97, "band_gap_eV": 0.0, "states_at_fermi_level_per_eV_per_atom": 0.78, "unenhanced_sommerfeld_coefficient_mJ_per_K2_per_mol_of_atoms": 1.84, "density_g_per_cm3": 3.12, "volume_Å3_per_atom": 31.83, "magnetic_order": "none", "dimensions_of_bonding": 3, "is_polar": false, "nearest_neighbours_Å": {"Zn–Zn": 2.6, "Ca–Zn": 3.14, "Sr–Zn": 3.44}, "neighbours": {"Sr": "2 Zn at 3.44 Å (180° apart), 8 Ca at 4.04 Å and 4 Sr (2 at 4.37 and 2 at 4.40 Å)", "Ca": "6 Zn (2 at 3.14 and 4 at 3.22 Å), 2 Ca at 3.81 Å and 4 Sr at 4.04 Å", "Zn": "2 Zn at 2.60 Å (115° apart), 6 Ca (2 at 3.14 and 4 at 3.22 Å) and 1 Sr at 3.44 Å"}, "lowest_mixture_of_other_formulas": [{"formula": "CaZn", "space_group": "Pnma", "share_of_atoms": 0.8, "formation_energy_eV_per_atom": -0.252, "structure_is_by_analogy": true}, {"formula": "Sr", "share_of_atoms": 0.2}], "energy_above_that_mixture_meV_per_atom": 11}, "structure": {"cell": {"a": 4.402, "b": 16.538, "c": 4.371}, "sites": [["Sr", "2a", 0, 0, 0], ["Ca", "4j", 0, 0.3439, 0.5], ["Zn", "4i", 0, 0.2079, 0]], "relaxed_in": "r²SCAN", "before_relaxation": {"source": "a calculated one from the Alexandria database", "space_group": "Cmmm", "cell": {"a": 4.473, "b": 16.603, "c": 4.302}, "sites": [["Sr", "2a", 0, 0, 0], ["Ca", "4j", 0, 0.3448, 0.5], ["Zn", "4i", 0, 0.2054, 0]]}}, "notes_on_the_results": {"notes": ["The relaxed crystal is itself among the listed phases, one from Alexandria.", "No lower state came from starting with parallel spins."]}, "run_times": {"relaxation_and_ground_state": ["The learned potential PET-MAD, first guess at the structure, which DFT may not use (5 atoms): 11 s on 4 vCPUs (Intel Xeon).", "r²SCAN single point, 5 runs (5 atoms): from 7 s (224 k-points, light settings) to 20 s (64 k-points, spin-polarised) on 4 vCPUs (AMD EPYC), summing to 73 s.", "r²SCAN relaxation (5 atoms, 280 k-points, 5 steps): 20 s on 4 vCPUs (AMD EPYC).", "r²SCAN relaxation (5 atoms, 576 k-points, 7 steps): 14 s on 16 vCPUs (AMD EPYC).", "r²SCAN single point with band energies (5 atoms, 270 k-points, bands at 262 k-points): 7 s on 16 vCPUs (AMD EPYC).", "Together these used 13 vCPU-minutes."]}}